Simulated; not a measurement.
{"formula": "Hf4NbSn3", "space_group": "I4/mcm", "property": "electric field gradients and quadrupole couplings", "method": {"name": "r²SCAN", "program": "dft", "known_error": "In our tests on 74 crystals, 83 quadrupole couplings of various elements lay typically 10% from the measured ones, and within 25% four times in five, though small ones can be far off."}, "notes": ["The gradients are for atoms at rest. Vzz is the tensor's principal value of largest size. A coupling is the size of eQVzz/h, for the isotope's tabulated quadrupole moment Q (Stone, IAEA, INDC(NDS)-0833, 2021). A site's number counts its element's sites in the structure's order.", "Spin–orbit coupling is left out, which can move the gradients at and beside Hf and Sn. In our tests it moved some heavy elements' by next to nothing, and Bi's in Bi₂Se₃ by over half."], "caution": "Some of these results are doubtful; see the notes after them.", "structure": {"cell": {"a": 11.036, "c": 5.564}, "sites": [["Hf", "16k", 0.077, 0.2253, 0], ["Nb", "4b", 0, 0.5, 0.25], ["Sn", "4a", 0, 0, 0.25], ["Sn", "8h", 0.1627, 0.6627, 0]], "relaxed_in": "r²SCAN", "starting_structure": "a calculated one from the Alexandria database"}, "values": {"sites": {"Hf": {"Vzz_1e21_V_per_m2": -3.33, "asymmetry": 0.58, "isotope": "177Hf", "quadrupole_coupling_size_MHz": 271, "highest_NQR_line_MHz": 56.1}, "Nb": {"Vzz_1e21_V_per_m2": -5.25, "asymmetry": 0.0, "Vzz_axis": "along c (towards a neighbouring Nb)", "isotope": "93Nb", "quadrupole_coupling_size_MHz": 40.6, "highest_NQR_line_MHz": 6.77}, "Sn1": {"Vzz_1e21_V_per_m2": 13.0, "asymmetry": 0.0}, "Sn2": {"Vzz_1e21_V_per_m2": 10.9, "asymmetry": 0.52}}}, "ground_state": {"method": "r²SCAN", "program": "dft", "energy_above_hull_meV_per_atom": 12, "magnetic_order": "none"}, "notes_on_the_results": {"notes": ["By Löwdin's projections, Nb's d orbitals hold 4.33 electrons, and dxy + dx²−y² − (dxz + dyz)/2 − dz² is −0.16, with z along the axis of Vzz. These counts move charge from anions to cations, so they compare only between sites with like neighbours, and to about 0.03 electron. A positive imbalance makes Vzz more positive, but uneven p orbitals, which aren't counted, often outweigh it.", "At Hf, Sn1 and Sn2, a coarser mesh of k-points may change the gradient by up to a quarter, or by 0.04 × 10²¹ V/m² where it is small."]}, "run_times": {"this_property": ["r²SCAN single point with electric field gradients, 2 runs (16 atoms): 33 s (320 k-points) and 48 s (648 k-points) on 16 vCPUs (Intel Xeon).", "r²SCAN single point (16 atoms, 320 k-points): 52 s on 16 vCPUs (Intel Xeon).", "Together these used 35 vCPU-minutes."]}}